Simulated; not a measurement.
{"formula": "GdNi2Sn2", "space_group": "P4/nmm", "property": "orbital make-up of the electronic states", "method": {"name": "r²SCAN, with Löwdin's projections of the states", "program": "our DFT code", "known_error": "In our tests on 61 crystals, our DFT code and VASP agreed within 0.05 eV on a centre and 1 point on a share nine times in ten, but another choice of orbitals often changes a share by 10 to 60% of itself, and typically moves a centre by 0.1 eV, or by 0.3 for an early metal's d and 0.7 for a metal's p."}, "notes": ["Our DFT code projects the states on free atoms' orbitals, made orthogonal by Löwdin's method, and our own script averages over energy, so counts and shares are approximate.", "A shell's centre is the mean energy of the middle 80% of its filled states, over all its element's atoms, and its marks are the means around their 10% and 90% points. Its count includes its share of the bonds, so a formally empty shell has one too.", "r²SCAN puts Gd's filled 4f states about 3 eV too high, and its empty ones too low.", "Energies are from the Fermi level, and states are counted down to −12 eV, or −17 for Gd 5d, Sn 5s and Sn 5p. A shell may have gaps between its marks, so its centre is a mean and needn't be a level. Weight in a distant band can pull a mark far out, and the centre too.", "Densities of states are of both spins, and are converged to about 5%, except beside narrow peaks and in dips. Those at the Fermi level are averaged over about 0.1 eV, so beside a steep edge they take in its tail.", "The rest of the states lies in shells that aren't named, such as most elements' outer s, or in no orbital, as between the atoms. Most metals' empty p shells aren't projected on, so their neighbours' counts and shares take in part of that weight.", "The d shell of Gd is wide enough to take in part of the neighbours' states, so its weight in the filled states and at the Fermi level can be too high.", "These states are calculated without spin–orbit coupling, which would split Gd 4f and Sn 5p.", "The remaining notes are on the crystal's structure and ground state.", "r²SCAN can choose the wrong magnetic order in a metal."], "structure": {"origin_choice": 2, "cell": {"a": 4.365, "c": 10.104}, "sites": [["Gd", "2c", 0.25, 0.25, 0.2373], ["Ni", "2a", 0.75, 0.25, 0], ["Ni", "2c", 0.25, 0.25, 0.629], ["Sn", "2b", 0.75, 0.25, 0.5], ["Sn", "2c", 0.25, 0.25, 0.8741]], "relaxed_in": "r²SCAN", "starting_structure": "a calculated one from the Open Quantum Materials Database"}, "values": {"filled_shells": {"Gd 5d": {"electrons_per_atom": 2.2, "centre_eV": -2.45, "lower_mark_eV": -7.1, "upper_mark_eV": -0.3}, "Gd 4f": {"electrons_per_atom": 7.1, "centre_eV": -5.71, "lower_mark_eV": -5.7, "upper_mark_eV": -5.7}, "Ni 3d": {"electrons_per_atom": 8.9, "centre_eV": -1.85, "lower_mark_eV": -3.0, "upper_mark_eV": -0.9}, "Sn 5s": {"electrons_per_atom": 1.4, "centre_eV": -7.96, "lower_mark_eV": -10.1, "upper_mark_eV": -3.8}, "Sn 5p": {"electrons_per_atom": 3.0, "centre_eV": -3.21, "lower_mark_eV": -6.3, "upper_mark_eV": -0.8}}, "states_at_the_fermi_level_per_eV_per_atom": 0.47, "mean_states_per_eV_per_atom_in_ranges_from_the_fermi_level": {"−1.5 to 0 eV": 0.97, "−0.3 to 0 eV": 0.57, "0 to 0.3 eV": 0.49, "0 to 1.5 eV": 1.17}, "shares_at_the_fermi_level_percent": {"Ni 3d": 40, "Gd 5d": 25, "Sn 5p": 24, "Sn 5s": 2, "Gd 4f": 2, "the rest": 7}, "states_at_the_fermi_level_per_eV_per_atom_of_its_element": {"Gd 5d": 0.59, "Gd 4f": 0.04, "Ni 3d": 0.47, "Sn 5s": 0.029, "Sn 5p": 0.28}}, "ground_state": {"method": "r²SCAN", "program": "our DFT code", "energy_above_hull_meV_per_atom": 0, "magnetic_order": "antiferromagnetic"}, "notes_on_the_results": {"notes": ["Within 1.5 eV of the Fermi level the density of states, per eV and atom and averaged over about 0.1 eV, is highest (5.64) at +1.40 eV. Within 1.5 eV of the Fermi level it is lowest (0.41) at +0.60 eV."]}, "run_times": {"this_property": ["Our DFT code, r²SCAN single point with density of states (20 atoms, 144 k-points, 847-point k-mesh for the density of states, spin-polarised): 2.6 min on 16 vCPUs (AMD EPYC)."]}}